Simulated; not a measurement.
{"material": "amorphous Al₀.₆Nb₀.₄O₁.₉ on GaN", "family": "amorphous insulators on GaN and silicon carbide", "design": {"channel": "GaN", "host": "Al", "guest": "Nb", "share": 0.4, "nitrogen": 0}, "what": "one periodic stack of amorphous Al₀.₆Nb₀.₄O₁.₉ and GaN(0001), with two interfaces", "formula": "Al24Ga120Nb16H18N120O85", "method": "Quenched from the melt with the learned potential PET-MAD, and partly relaxed in r²SCAN with the channel's inner planes held. The barriers use this stack's line-up, HSE06 edges for the channel, and dielectric-dependent PBE0 edges for the vibrating glass. The channel is two mirrored halves, whose backs are capped with hydrogen and face each other across a gap.", "check_against_measurements": {"summary": "Barriers for holes were compared with 18 photoemission values from three groups, mostly of simple oxides on GaN. A change of insulator within one group's values was 0.63 eV off, against 1.03 eV for predicting no change, but among the metal oxides alone it was hardly better than predicting no change. Barriers for electrons failed the same check (1.6 eV off, no better than no change), and oxynitrides, the interface's own dipole and the other properties are unchecked.", "properties": {"barrier for holes": {"bar": "missed, with an error in a change of 0.63 eV, where 0.5 was allowed and predicting no change gives 1.03", "least_change_taken_as_resolved": "0.65 eV"}}, "failed": {"barrier for electrons": "an error in a change of 1.63 eV, against a bar of 0.50 and 1.60 for predicting no change"}}, "known_limit": "Against 12 measured cases on GaN and SiC, ten of this method's conduction edges were within about 0.8 eV, as often high as low. MgO's was about 3 eV too low, and that of an oxide of Al and Ti 1.5 eV too high. So a change in the barrier for electrons between insulators was no better than predicting none.", "caveats": ["By our own rule, a cell is partly crystallised if its cations' strongest Bragg peak is over half a perfect crystal's. Glassy ones have 0.15 to 0.4 of it, and some lie between.", "The hybrid's gaps of these glasses can miss those of real films by about 2 eV either way. Silica's is 9.9 eV against a measured 8.9 (Afanas'ev and Stesmans, 2000), and MgO's barriers on GaN are 2.3 eV for holes and 0.1 for electrons, against a measured 1.2 and 2.8 (Supardan and colleagues, 2019)."], "against_photoemission": "This very pair wasn't compared. In the check's Al₂O₃ on GaN, the insulator's conduction edge over the channel's valence edge is 0.13 eV above the median of 3 series of measurements (whose values span 0.8 eV), and the barrier for holes is within 0.1 eV of the median of 2 series of measurements (whose values span 0.8 eV). In the check's Al₀.₆₄Ti₀.₃₆O₁.₆₈ on GaN, the insulator's conduction edge over the channel's valence edge is 1.55 eV above one group's measured value, and the barrier for holes is 0.66 eV above one group's measured value. This design may miss by another amount.", "quench_ps": 13.8, "partly_crystallised": false, "strongest_bragg_peak_of_the_cations": 0.228, "barriers_ev": {"electrons": 1.607, "holes": 1.524}, "r2scan_gap_at_one_k_point_ev": 1.968, "largest_force_left_ev_angstrom": 0.027, "structure_from_learned_potential": {"lattice_angstrom": [[9.567, 5.524, 0.0], [-9.567, 5.524, 0.0], [0.0, 0.0, 46.31]], "sites_fractional": [["Ga", 0.0018, 0.4948, 0.6044], ["Ga", 0.1645, 0.8283, 0.6054], ["Ga", 0.0004, 0.9989, 0.6063], ["Ga", 0.168, 0.333, 0.6043], ["Ga", 0.3393, 0.6592, 0.6059], ["Ga", 0.3295, 0.1575, 0.606], ["Ga", 0.5061, 0.4992, 0.6072], ["Ga", 0.6697, 0.8338, 0.6065], ["Ga", 0.4913, 0.9859, 0.6061], ["Ga", 0.6645, 0.3251, 0.6044], ["Ga", 0.8347, 0.6608, 0.6061], ["Ga", 0.8278, 0.1615, 0.6044], ["N", 0.1709, 0.6626, 0.5925], ["N", 0.3309, 0.993, 0.5913], ["N", 0.1658, 0.1641, 0.5922], ["N", 0.3384, 0.4945, 0.591], ["N", 0.5022, 0.8277, 0.5912], ["N", 0.497, 0.3278, 0.5928], ["N", 0.6702, 0.6662, 0.593], ["N", 0.8352, 0.9978, 0.5918], ["N", 0.6587, 0.1551, 0.5916], ["N", 0.8336, 0.4933, 0.5915], ["N", 0.9984, 0.8311, 0.5925], ["N", 0.9974, 0.3272, 0.5916], ["Ga", 0.1681, 0.6666, 0.55], ["Ga", 0.3335, 0.9993, 0.5496], ["Ga", 0.1665, 0.1662, 0.5499], ["Ga", 0.3347, 0.4998, 0.5496], ["Ga", 0.5005, 0.8328, 0.5498], ["Ga", 0.4989, 0.3328, 0.5503], ["Ga", 0.6668, 0.6667, 0.5504], ["Ga", 0.8335, 0.9992, 0.5498], ["Ga", 0.6651, 0.1645, 0.5496], ["Ga", 0.8334, 0.4993, 0.5495], ["Ga", 0.9997, 0.8333, 0.5501], ["Ga", 0.9997, 0.3325, 0.5494], ["N", 0.0, 0.5, 0.536], ["N", 0.1667, 0.8333, 0.536], ["N", 0.0, 0.0, 0.536], ["N", 0.1667, 0.3333, 0.536], ["N", 0.3333, 0.6667, 0.536], ["N", 0.3333, 0.1667, 0.536], ["N", 0.5, 0.5, 0.536], ["N", 0.6667, 0.8333, 0.536], ["N", 0.5, 0.0, 0.536], ["N", 0.6667, 0.3333, 0.536], ["N", 0.8333, 0.6667, 0.536], ["N", 0.8333, 0.1667, 0.536], ["Ga", 0.0, 0.5, 0.4937], ["Ga", 0.1667, 0.8333, 0.4937], ["Ga", 0.0, 0.0, 0.4937], ["Ga", 0.1667, 0.3333, 0.4937], ["Ga", 0.3333, 0.6667, 0.4937], ["Ga", 0.3333, 0.1667, 0.4937], ["Ga", 0.5, 0.5, 0.4937], ["Ga", 0.6667, 0.8333, 0.4937], ["Ga", 0.5, 0.0, 0.4937], ["Ga", 0.6667, 0.3333, 0.4937], ["Ga", 0.8333, 0.6667, 0.4937], ["Ga", 0.8333, 0.1667, 0.4937], ["N", 0.1667, 0.6667, 0.4799], ["N", 0.3333, 1.0, 0.4799], ["N", 0.1667, 0.1667, 0.4799], ["N", 0.3333, 0.5, 0.4799], ["N", 0.5, 0.8333, 0.4799], ["N", 0.5, 0.3333, 0.4799], ["N", 0.6667, 0.6667, 0.4799], ["N", 0.8333, 1.0, 0.4799], ["N", 0.6667, 0.1667, 0.4799], ["N", 0.8333, 0.5, 0.4799], ["N", 0.0, 0.8333, 0.4799], ["N", 1.0, 0.3333, 0.4799], ["Ga", 0.1667, 0.6667, 0.4376], ["Ga", 0.3333, 1.0, 0.4376], ["Ga", 0.1667, 0.1667, 0.4376], ["Ga", 0.3333, 0.5, 0.4376], ["Ga", 0.5, 0.8333, 0.4376], ["Ga", 0.5, 0.3333, 0.4376], ["Ga", 0.6667, 0.6667, 0.4376], ["Ga", 0.8333, 1.0, 0.4376], ["Ga", 0.6667, 0.1667, 0.4376], ["Ga", 0.8333, 0.5, 0.4376], ["Ga", 0.0, 0.8333, 0.4376], ["Ga", 1.0, 0.3333, 0.4376], ["N", 0.0, 0.5, 0.4238], ["N", 0.1667, 0.8333, 0.4238], ["N", 0.0, 0.0, 0.4238], ["N", 0.1667, 0.3333, 0.4238], ["N", 0.3333, 0.6667, 0.4238], ["N", 0.3333, 0.1667, 0.4238], ["N", 0.5, 0.5, 0.4238], ["N", 0.6667, 0.8333, 0.4238], ["N", 0.5, 0.0, 0.4238], ["N", 0.6667, 0.3333, 0.4238], ["N", 0.8333, 0.6667, 0.4238], ["N", 0.8333, 0.1667, 0.4238], ["Ga", 0.0, 0.5, 0.3815], ["Ga", 0.1667, 0.8333, 0.3815], ["Ga", 0.0, 0.0, 0.3815], ["Ga", 0.1667, 0.3333, 0.3815], ["Ga", 0.3333, 0.6667, 0.3815], ["Ga", 0.3333, 0.1667, 0.3815], ["Ga", 0.5, 0.5, 0.3815], ["Ga", 0.6667, 0.8333, 0.3815], ["Ga", 0.5, 0.0, 0.3815], ["Ga", 0.6667, 0.3333, 0.3815], ["Ga", 0.8333, 0.6667, 0.3815], ["Ga", 0.8333, 0.1667, 0.3815], ["N", 0.1667, 0.6667, 0.3677], ["N", 0.3333, 1.0, 0.3677], ["N", 0.1667, 0.1667, 0.3677], ["N", 0.3333, 0.5, 0.3677], ["N", 0.5, 0.8333, 0.3677], ["N", 0.5, 0.3333, 0.3677], ["N", 0.6667, 0.6667, 0.3677], ["N", 0.8333, 1.0, 0.3677], ["N", 0.6667, 0.1667, 0.3677], ["N", 0.8333, 0.5, 0.3677], ["N", 0.0, 0.8333, 0.3677], ["N", 1.0, 0.3333, 0.3677], ["H", 0.3333, 1.0, 0.3457], ["H", 0.1667, 0.1667, 0.3457], ["H", 0.3333, 0.5, 0.3457], ["H", 0.5, 0.8333, 0.3457], ["H", 0.6667, 0.6667, 0.3457], ["H", 0.6667, 0.1667, 0.3457], ["H", 0.8333, 0.5, 0.3457], ["H", 0.0, 0.8333, 0.3457], ["H", 1.0, 0.3333, 0.3457], ["Ga", 0.9994, 0.4993, 0.9992], ["Ga", 0.1673, 0.8357, 0.0026], ["Ga", 0.9997, 0.9982, 0.0019], ["Ga", 0.165, 0.3339, 0.0], ["Ga", 0.3331, 0.6666, 0.9997], ["Ga", 0.3324, 0.1664, 0.0027], ["Ga", 0.4974, 0.4983, 0.9999], ["Ga", 0.6722, 0.8424, 0.9961], ["Ga", 0.5099, 0.0046, 0.9988], ["Ga", 0.6653, 0.3319, 0.0019], ["Ga", 0.8308, 0.6667, 0.9988], ["Ga", 0.8367, 0.1721, 0.0024], ["N", 0.1671, 0.6671, 0.0136], ["N", 0.34, 0.0012, 0.0138], ["N", 0.1655, 0.1678, 0.0143], ["N", 0.3329, 0.5013, 0.0136], ["N", 0.5018, 0.8331, 0.0119], ["N", 0.4989, 0.3344, 0.015], ["N", 0.6621, 0.6693, 0.0124], ["N", 0.8347, 0.0027, 0.0142], ["N", 0.6682, 0.169, 0.0154], ["N", 0.833, 0.5004, 0.0129], ["N", 0.9988, 0.8306, 0.0153], ["N", 0.0032, 0.3385, 0.0151], ["Ga", 0.1667, 0.666, 0.056], ["Ga", 0.3352, 0.0001, 0.0562], ["Ga", 0.1661, 0.1671, 0.0564], ["Ga", 0.3335, 0.5002, 0.0558], ["Ga", 0.5011, 0.8333, 0.055], ["Ga", 0.5001, 0.3342, 0.0567], ["Ga", 0.666, 0.6677, 0.055], ["Ga", 0.8328, 0.9995, 0.0561], ["Ga", 0.6665, 0.1667, 0.0567], ["Ga", 0.8339, 0.5007, 0.0556], ["Ga", 0.9993, 0.8323, 0.0567], ["Ga", 0.0008, 0.3345, 0.0565], ["N", 0.0, 0.5, 0.0699], ["N", 0.1667, 0.8333, 0.0699], ["N", 0.0, 0.0, 0.0699], ["N", 0.1667, 0.3333, 0.0699], ["N", 0.3333, 0.6667, 0.0699], ["N", 0.3333, 0.1667, 0.0699], ["N", 0.5, 0.5, 0.0699], ["N", 0.6667, 0.8333, 0.0699], ["N", 0.5, 0.0, 0.0699], ["N", 0.6667, 0.3333, 0.0699], ["N", 0.8333, 0.6667, 0.0699], ["N", 0.8333, 0.1667, 0.0699], ["Ga", 0.0, 0.5, 0.1122], ["Ga", 0.1667, 0.8333, 0.1122], ["Ga", 0.0, 0.0, 0.1122], ["Ga", 0.1667, 0.3333, 0.1122], ["Ga", 0.3333, 0.6667, 0.1122], ["Ga", 0.3333, 0.1667, 0.1122], ["Ga", 0.5, 0.5, 0.1122], ["Ga", 0.6667, 0.8333, 0.1122], ["Ga", 0.5, 0.0, 0.1122], ["Ga", 0.6667, 0.3333, 0.1122], ["Ga", 0.8333, 0.6667, 0.1122], ["Ga", 0.8333, 0.1667, 0.1122], ["N", 0.1667, 0.6667, 0.126], ["N", 0.3333, 1.0, 0.126], ["N", 0.1667, 0.1667, 0.126], ["N", 0.3333, 0.5, 0.126], ["N", 0.5, 0.8333, 0.126], ["N", 0.5, 0.3333, 0.126], ["N", 0.6667, 0.6667, 0.126], ["N", 0.8333, 1.0, 0.126], ["N", 0.6667, 0.1667, 0.126], ["N", 0.8333, 0.5, 0.126], ["N", 0.0, 0.8333, 0.126], ["N", 1.0, 0.3333, 0.126], ["Ga", 0.1667, 0.6667, 0.1682], ["Ga", 0.3333, 1.0, 0.1682], ["Ga", 0.1667, 0.1667, 0.1682], ["Ga", 0.3333, 0.5, 0.1682], ["Ga", 0.5, 0.8333, 0.1682], ["Ga", 0.5, 0.3333, 0.1682], ["Ga", 0.6667, 0.6667, 0.1682], ["Ga", 0.8333, 1.0, 0.1682], ["Ga", 0.6667, 0.1667, 0.1682], ["Ga", 0.8333, 0.5, 0.1682], ["Ga", 0.0, 0.8333, 0.1682], ["Ga", 1.0, 0.3333, 0.1682], ["N", 0.0, 0.5, 0.1821], ["N", 0.1667, 0.8333, 0.1821], ["N", 0.0, 0.0, 0.1821], ["N", 0.1667, 0.3333, 0.1821], ["N", 0.3333, 0.6667, 0.1821], ["N", 0.3333, 0.1667, 0.1821], ["N", 0.5, 0.5, 0.1821], ["N", 0.6667, 0.8333, 0.1821], ["N", 0.5, 0.0, 0.1821], ["N", 0.6667, 0.3333, 0.1821], ["N", 0.8333, 0.6667, 0.1821], ["N", 0.8333, 0.1667, 0.1821], ["Ga", 0.0, 0.5, 0.2243], ["Ga", 0.1667, 0.8333, 0.2243], ["Ga", 0.0, 0.0, 0.2243], ["Ga", 0.1667, 0.3333, 0.2243], ["Ga", 0.3333, 0.6667, 0.2243], ["Ga", 0.3333, 0.1667, 0.2243], ["Ga", 0.5, 0.5, 0.2243], ["Ga", 0.6667, 0.8333, 0.2243], ["Ga", 0.5, 0.0, 0.2243], ["Ga", 0.6667, 0.3333, 0.2243], ["Ga", 0.8333, 0.6667, 0.2243], ["Ga", 0.8333, 0.1667, 0.2243], ["N", 0.1667, 0.6667, 0.2382], ["N", 0.3333, 1.0, 0.2382], ["N", 0.1667, 0.1667, 0.2382], ["N", 0.3333, 0.5, 0.2382], ["N", 0.5, 0.8333, 0.2382], ["N", 0.5, 0.3333, 0.2382], ["N", 0.6667, 0.6667, 0.2382], ["N", 0.8333, 1.0, 0.2382], ["N", 0.6667, 0.1667, 0.2382], ["N", 0.8333, 0.5, 0.2382], ["N", 0.0, 0.8333, 0.2382], ["N", 1.0, 0.3333, 0.2382], ["H", 0.3333, 1.0, 0.2602], ["H", 0.1667, 0.1667, 0.2602], ["H", 0.3333, 0.5, 0.2602], ["H", 0.5, 0.8333, 0.2602], ["H", 0.6667, 0.6667, 0.2602], ["H", 0.6667, 0.1667, 0.2602], ["H", 0.8333, 0.5, 0.2602], ["H", 0.0, 0.8333, 0.2602], ["H", 1.0, 0.3333, 0.2602], ["Al", 0.1656, 0.9907, 0.9471], ["Al", 0.2613, 0.1796, 0.8898], ["O", 0.3713, 0.1862, 0.861], ["O", 0.2801, 0.0893, 0.6432], ["O", 0.6208, 0.4381, 0.9114], ["O", 0.0786, 0.5067, 0.7998], ["O", 0.897, 0.5778, 0.8887], ["O", 0.7482, 0.2805, 0.8007], ["O", 0.0084, 0.9662, 0.9629], ["O", 0.4773, 0.0908, 0.7576], ["Al", 0.7643, 0.4051, 0.8977], ["Nb", 0.4785, 0.3022, 0.9402], ["O", 0.468, 0.3542, 0.7643], ["O", 0.8241, 0.306, 0.9182], ["O", 0.5328, 0.5249, 0.8576], ["O", 0.2169, 0.7528, 0.6881], ["O", 0.9567, 0.1646, 0.9227], ["O", 0.0217, 0.515, 0.9588], ["O", 0.5249, 0.5036, 0.648], ["Nb", 0.3042, 0.4966, 0.9338], ["O", 0.769, 0.2815, 0.7006], ["Al", 0.4453, 0.5005, 0.7697], ["O", 0.1451, 0.0391, 0.9125], ["O", 0.4146, 0.1629, 0.9113], ["O", 0.9757, 0.913, 0.7932], ["O", 0.1873, 0.3688, 0.6432], ["Nb", 0.0198, 0.6364, 0.6698], ["O", 0.4762, 0.7703, 0.6978], ["O", 0.2538, 0.5046, 0.8483], ["Nb", 0.4284, 0.6243, 0.8339], ["Al", 0.1617, 0.6811, 0.9466], ["O", 0.0326, 0.4965, 0.6967], ["O", 0.707, 0.3763, 0.7494], ["O", 0.1616, 0.923, 0.7495], ["O", 0.8854, 0.8565, 0.9094], ["O", 0.6135, 0.3049, 0.9629], ["Al", 0.3549, 0.4646, 0.6629], ["O", 0.345, 0.3493, 0.9084], ["O", 0.3896, 0.6444, 0.6437], ["O", 0.1672, 0.7375, 0.9117], ["Nb", 0.0696, 0.7242, 0.8783], ["O", 0.5308, 0.5726, 0.8038], ["O", 0.5271, 0.6405, 0.7445], ["O", 0.7328, 0.9724, 0.7003], ["O", 0.5941, 0.3998, 0.6921], ["Nb", 0.485, 0.0937, 0.8761], ["O", 0.3067, 0.6533, 0.9582], ["O", 0.9918, 0.23, 0.7985], ["Al", 0.75, 0.2586, 0.8395], ["O", 0.9658, 0.6259, 0.745], ["O", 0.2348, 0.6594, 0.7415], ["O", 0.6732, 0.8699, 0.646], ["Al", 0.6932, 0.5567, 0.6714], ["O", 0.0482, 0.8621, 0.8547], ["O", 0.835, 0.9461, 0.8504], ["O", 0.8111, 0.8658, 0.7451], ["O", 0.8527, 0.2171, 0.9641], ["Nb", 0.9124, 0.8499, 0.8291], ["Al", 0.2917, 0.6596, 0.7062], ["Al", 0.9908, 0.3441, 0.9389], ["O", 0.3125, 0.1434, 0.9625], ["O", 0.6913, 0.6914, 0.6925], ["Al", 0.3718, 0.2255, 0.8244], ["O", 0.4678, 0.6089, 0.9125], ["O", 0.0215, 0.4943, 0.6451], ["O", 0.1345, 0.8055, 0.645], ["Al", 0.5016, 0.8098, 0.6596], ["O", 0.4284, 0.9099, 0.6438], ["O", 0.8653, 0.5864, 0.6933], ["Nb", 0.6522, 0.7806, 0.72], ["O", 0.2715, 0.2912, 0.8137], ["O", 0.1186, 0.6427, 0.8515], ["O", 0.105, 0.1555, 0.8719], ["O", 0.651, 0.2963, 0.6431], ["O", 0.7923, 0.6584, 0.827], ["O", 0.9918, 0.0203, 0.6474], ["Al", 0.5117, 0.4959, 0.8942], ["Al", 0.843, 0.8334, 0.9461], ["O", 0.1532, 0.3515, 0.9608], ["Nb", 0.5664, 0.2653, 0.7757], ["Al", 0.3159, 0.9751, 0.7761], ["Al", 0.6215, 0.5167, 0.8267], ["O", 0.306, 0.2917, 0.6817], ["O", 0.5799, 0.0728, 0.908], ["Al", 0.1585, 0.2825, 0.7874], ["O", 0.5379, 0.7837, 0.8551], ["O", 0.147, 0.4613, 0.9146], ["Al", 0.2384, 0.6101, 0.7792], ["O", 0.8112, 0.6774, 0.9607], ["O", 0.6698, 0.3078, 0.8671], ["Nb", 0.6081, 0.2467, 0.6814], ["O", 0.943, 0.3619, 0.7516], ["O", 0.7273, 0.8942, 0.9571], ["O", 0.0064, 0.2249, 0.6838], ["O", 0.1749, 0.8396, 0.9618], ["Nb", 0.7204, 0.0869, 0.9333], ["O", 0.6349, 0.0755, 0.8495], ["O", 0.7475, 0.9956, 0.8969], ["O", 0.2679, 0.4583, 0.7719], ["Nb", 0.856, 0.0574, 0.6702], ["Al", 0.1369, 0.7473, 0.7504], ["Nb", 0.8776, 0.4452, 0.7276], ["Al", 0.0915, 0.4032, 0.6727], ["Nb", 0.1693, 0.113, 0.6753], ["O", 0.3685, 0.0961, 0.8032], ["Al", 0.9276, 0.3362, 0.7897], ["O", 0.2623, 0.5032, 0.69], ["O", 0.3831, 0.694, 0.803], ["O", 0.8071, 0.1517, 0.6443], ["Nb", 0.0175, 0.9787, 0.7466], ["O", 0.5808, 0.0231, 0.9616], ["O", 0.0116, 0.0161, 0.7074], ["Al", 0.0881, 0.4803, 0.8379], ["O", 0.9256, 0.3479, 0.8469], ["O", 0.2336, 0.7942, 0.7828], ["O", 0.8364, 0.6282, 0.645], ["O", 0.2082, 0.9885, 0.6916], ["Al", 0.6782, 0.949, 0.8615], ["O", 0.4634, 0.068, 0.6861], ["O", 0.1186, 0.155, 0.7589], ["O", 0.5589, 0.3439, 0.8166], ["Al", 0.3032, 0.9345, 0.6678], ["O", 0.4424, 0.442, 0.9606], ["O", 0.3412, 0.9277, 0.8706], ["Nb", 0.9555, 0.041, 0.8953]]}, "structure_after_r2scan": {"lattice_angstrom": [[9.567, 5.524, 0.0], [-9.567, 5.524, 0.0], [0.0, 0.0, 46.31]], "sites_fractional": [["Ga", 0.0013, 0.4971, 0.6049], ["Ga", 0.1637, 0.8305, 0.6052], ["Ga", 0.9997, 0.0016, 0.6064], ["Ga", 0.1675, 0.3356, 0.6047], ["Ga", 0.3388, 0.662, 0.606], ["Ga", 0.3298, 0.16, 0.606], ["Ga", 0.5049, 0.5015, 0.6072], ["Ga", 0.669, 0.8363, 0.6067], ["Ga", 0.4912, 0.989, 0.6061], ["Ga", 0.6643, 0.3275, 0.6044], ["Ga", 0.8334, 0.6626, 0.606], ["Ga", 0.8272, 0.1634, 0.6042], ["N", 0.1701, 0.6647, 0.5926], ["N", 0.3303, 0.9953, 0.5913], ["N", 0.1658, 0.1666, 0.5924], ["N", 0.3378, 0.4971, 0.5912], ["N", 0.5015, 0.8303, 0.5913], ["N", 0.4971, 0.3306, 0.5928], ["N", 0.6691, 0.6682, 0.593], ["N", 0.8348, 0.0, 0.5918], ["N", 0.6583, 0.1577, 0.5915], ["N", 0.8336, 0.4955, 0.5917], ["N", 0.9974, 0.8334, 0.5924], ["N", 0.9972, 0.3298, 0.5917], ["Ga", 0.168, 0.6668, 0.5501], ["Ga", 0.3335, 0.9996, 0.5497], ["Ga", 0.1665, 0.1666, 0.5501], ["Ga", 0.3347, 0.5001, 0.5497], ["Ga", 0.5004, 0.8332, 0.5498], ["Ga", 0.4989, 0.3332, 0.5503], ["Ga", 0.6667, 0.6671, 0.5505], ["Ga", 0.8334, 0.9994, 0.5499], ["Ga", 0.6649, 0.1648, 0.5496], ["Ga", 0.8335, 0.4996, 0.5497], ["Ga", 0.9994, 0.8337, 0.5501], ["Ga", 0.9998, 0.333, 0.5496], ["N", 0.0, 0.5, 0.536], ["N", 0.1667, 0.8333, 0.536], ["N", 0.0, 0.0, 0.536], ["N", 0.1667, 0.3333, 0.536], ["N", 0.3333, 0.6667, 0.536], ["N", 0.3333, 0.1667, 0.536], ["N", 0.5, 0.5, 0.536], ["N", 0.6667, 0.8333, 0.536], ["N", 0.5, 0.0, 0.536], ["N", 0.6667, 0.3333, 0.536], ["N", 0.8333, 0.6667, 0.536], ["N", 0.8333, 0.1667, 0.536], ["Ga", 0.0, 0.5, 0.4937], ["Ga", 0.1667, 0.8333, 0.4937], ["Ga", 0.0, 0.0, 0.4937], ["Ga", 0.1667, 0.3333, 0.4937], ["Ga", 0.3333, 0.6667, 0.4937], ["Ga", 0.3333, 0.1667, 0.4937], ["Ga", 0.5, 0.5, 0.4937], ["Ga", 0.6667, 0.8333, 0.4937], ["Ga", 0.5, 0.0, 0.4937], ["Ga", 0.6667, 0.3333, 0.4937], ["Ga", 0.8333, 0.6667, 0.4937], ["Ga", 0.8333, 0.1667, 0.4937], ["N", 0.1667, 0.6667, 0.4799], ["N", 0.3333, 1.0, 0.4799], ["N", 0.1667, 0.1667, 0.4799], ["N", 0.3333, 0.5, 0.4799], ["N", 0.5, 0.8333, 0.4799], ["N", 0.5, 0.3333, 0.4799], ["N", 0.6667, 0.6667, 0.4799], ["N", 0.8333, 1.0, 0.4799], ["N", 0.6667, 0.1667, 0.4799], ["N", 0.8333, 0.5, 0.4799], ["N", 0.0, 0.8333, 0.4799], ["N", 1.0, 0.3333, 0.4799], ["Ga", 0.1667, 0.6667, 0.4376], ["Ga", 0.3333, 1.0, 0.4376], ["Ga", 0.1667, 0.1667, 0.4376], ["Ga", 0.3333, 0.5, 0.4376], ["Ga", 0.5, 0.8333, 0.4376], ["Ga", 0.5, 0.3333, 0.4376], ["Ga", 0.6667, 0.6667, 0.4376], ["Ga", 0.8333, 1.0, 0.4376], ["Ga", 0.6667, 0.1667, 0.4376], ["Ga", 0.8333, 0.5, 0.4376], ["Ga", 0.0, 0.8333, 0.4376], ["Ga", 1.0, 0.3333, 0.4376], ["N", 0.0, 0.5, 0.4238], ["N", 0.1667, 0.8333, 0.4238], ["N", 0.0, 0.0, 0.4238], ["N", 0.1667, 0.3333, 0.4238], ["N", 0.3333, 0.6667, 0.4238], ["N", 0.3333, 0.1667, 0.4238], ["N", 0.5, 0.5, 0.4238], ["N", 0.6667, 0.8333, 0.4238], ["N", 0.5, 0.0, 0.4238], ["N", 0.6667, 0.3333, 0.4238], ["N", 0.8333, 0.6667, 0.4238], ["N", 0.8333, 0.1667, 0.4238], ["Ga", 0.0, 0.5, 0.3815], ["Ga", 0.1667, 0.8333, 0.3815], ["Ga", 0.0, 0.0, 0.3815], ["Ga", 0.1667, 0.3333, 0.3815], ["Ga", 0.3333, 0.6667, 0.3815], ["Ga", 0.3333, 0.1667, 0.3815], ["Ga", 0.5, 0.5, 0.3815], ["Ga", 0.6667, 0.8333, 0.3815], ["Ga", 0.5, 0.0, 0.3815], ["Ga", 0.6667, 0.3333, 0.3815], ["Ga", 0.8333, 0.6667, 0.3815], ["Ga", 0.8333, 0.1667, 0.3815], ["N", 0.1667, 0.6667, 0.3677], ["N", 0.3333, 1.0, 0.3677], ["N", 0.1667, 0.1667, 0.3677], ["N", 0.3333, 0.5, 0.3677], ["N", 0.5, 0.8333, 0.3677], ["N", 0.5, 0.3333, 0.3677], ["N", 0.6667, 0.6667, 0.3677], ["N", 0.8333, 1.0, 0.3677], ["N", 0.6667, 0.1667, 0.3677], ["N", 0.8333, 0.5, 0.3677], ["N", 0.0, 0.8333, 0.3677], ["N", 1.0, 0.3333, 0.3677], ["H", 0.3333, 1.0, 0.3457], ["H", 0.1667, 0.1667, 0.3457], ["H", 0.3333, 0.5, 0.3457], ["H", 0.5, 0.8333, 0.3457], ["H", 0.6667, 0.6667, 0.3457], ["H", 0.6667, 0.1667, 0.3457], ["H", 0.8333, 0.5, 0.3457], ["H", 0.0, 0.8333, 0.3457], ["H", 1.0, 0.3333, 0.3457], ["Ga", 0.9995, 0.5014, 0.9993], ["Ga", 0.1675, 0.8381, 0.0024], ["Ga", 0.9988, 0.9995, 0.0016], ["Ga", 0.165, 0.3357, 0.9998], ["Ga", 0.3331, 0.6694, 0.9998], ["Ga", 0.3321, 0.1673, 0.0026], ["Ga", 0.497, 0.5, 0.0001], ["Ga", 0.6718, 0.841, 0.9966], ["Ga", 0.5114, 0.0059, 0.9983], ["Ga", 0.6652, 0.3331, 0.0013], ["Ga", 0.832, 0.6676, 0.9986], ["Ga", 0.8367, 0.1739, 0.0019], ["N", 0.1671, 0.6694, 0.0137], ["N", 0.3411, 0.003, 0.0136], ["N", 0.1654, 0.1694, 0.0141], ["N", 0.3325, 0.5033, 0.0135], ["N", 0.5023, 0.8348, 0.0121], ["N", 0.4987, 0.3354, 0.0147], ["N", 0.6634, 0.669, 0.0126], ["N", 0.8349, 0.0051, 0.0141], ["N", 0.6683, 0.1705, 0.0151], ["N", 0.8327, 0.5008, 0.0129], ["N", 0.9992, 0.8327, 0.0153], ["N", 0.0035, 0.3402, 0.0149], ["Ga", 0.1666, 0.6664, 0.056], ["Ga", 0.3354, 0.0003, 0.0561], ["Ga", 0.1658, 0.1673, 0.0563], ["Ga", 0.3333, 0.5005, 0.0558], ["Ga", 0.501, 0.8336, 0.055], ["Ga", 0.5002, 0.3343, 0.0565], ["Ga", 0.6663, 0.6675, 0.055], ["Ga", 0.833, 0.0002, 0.056], ["Ga", 0.6665, 0.1669, 0.0565], ["Ga", 0.8337, 0.5007, 0.0555], ["Ga", 0.9992, 0.8326, 0.0566], ["Ga", 0.0007, 0.3346, 0.0564], ["N", 0.0, 0.5, 0.0699], ["N", 0.1667, 0.8333, 0.0699], ["N", 0.0, 0.0, 0.0699], ["N", 0.1667, 0.3333, 0.0699], ["N", 0.3333, 0.6667, 0.0699], ["N", 0.3333, 0.1667, 0.0699], ["N", 0.5, 0.5, 0.0699], ["N", 0.6667, 0.8333, 0.0699], ["N", 0.5, 0.0, 0.0699], ["N", 0.6667, 0.3333, 0.0699], ["N", 0.8333, 0.6667, 0.0699], ["N", 0.8333, 0.1667, 0.0699], ["Ga", 0.0, 0.5, 0.1122], ["Ga", 0.1667, 0.8333, 0.1122], ["Ga", 0.0, 0.0, 0.1122], ["Ga", 0.1667, 0.3333, 0.1122], ["Ga", 0.3333, 0.6667, 0.1122], ["Ga", 0.3333, 0.1667, 0.1122], ["Ga", 0.5, 0.5, 0.1122], ["Ga", 0.6667, 0.8333, 0.1122], ["Ga", 0.5, 0.0, 0.1122], ["Ga", 0.6667, 0.3333, 0.1122], ["Ga", 0.8333, 0.6667, 0.1122], ["Ga", 0.8333, 0.1667, 0.1122], ["N", 0.1667, 0.6667, 0.126], ["N", 0.3333, 1.0, 0.126], ["N", 0.1667, 0.1667, 0.126], ["N", 0.3333, 0.5, 0.126], ["N", 0.5, 0.8333, 0.126], ["N", 0.5, 0.3333, 0.126], ["N", 0.6667, 0.6667, 0.126], ["N", 0.8333, 1.0, 0.126], ["N", 0.6667, 0.1667, 0.126], ["N", 0.8333, 0.5, 0.126], ["N", 0.0, 0.8333, 0.126], ["N", 1.0, 0.3333, 0.126], ["Ga", 0.1667, 0.6667, 0.1682], ["Ga", 0.3333, 1.0, 0.1682], ["Ga", 0.1667, 0.1667, 0.1682], ["Ga", 0.3333, 0.5, 0.1682], ["Ga", 0.5, 0.8333, 0.1682], ["Ga", 0.5, 0.3333, 0.1682], ["Ga", 0.6667, 0.6667, 0.1682], ["Ga", 0.8333, 1.0, 0.1682], ["Ga", 0.6667, 0.1667, 0.1682], ["Ga", 0.8333, 0.5, 0.1682], ["Ga", 0.0, 0.8333, 0.1682], ["Ga", 1.0, 0.3333, 0.1682], ["N", 0.0, 0.5, 0.1821], ["N", 0.1667, 0.8333, 0.1821], ["N", 0.0, 0.0, 0.1821], ["N", 0.1667, 0.3333, 0.1821], ["N", 0.3333, 0.6667, 0.1821], ["N", 0.3333, 0.1667, 0.1821], ["N", 0.5, 0.5, 0.1821], ["N", 0.6667, 0.8333, 0.1821], ["N", 0.5, 0.0, 0.1821], ["N", 0.6667, 0.3333, 0.1821], ["N", 0.8333, 0.6667, 0.1821], ["N", 0.8333, 0.1667, 0.1821], ["Ga", 0.0, 0.5, 0.2243], ["Ga", 0.1667, 0.8333, 0.2243], ["Ga", 0.0, 0.0, 0.2243], ["Ga", 0.1667, 0.3333, 0.2243], ["Ga", 0.3333, 0.6667, 0.2243], ["Ga", 0.3333, 0.1667, 0.2243], ["Ga", 0.5, 0.5, 0.2243], ["Ga", 0.6667, 0.8333, 0.2243], ["Ga", 0.5, 0.0, 0.2243], ["Ga", 0.6667, 0.3333, 0.2243], ["Ga", 0.8333, 0.6667, 0.2243], ["Ga", 0.8333, 0.1667, 0.2243], ["N", 0.1667, 0.6667, 0.2382], ["N", 0.3333, 1.0, 0.2382], ["N", 0.1667, 0.1667, 0.2382], ["N", 0.3333, 0.5, 0.2382], ["N", 0.5, 0.8333, 0.2382], ["N", 0.5, 0.3333, 0.2382], ["N", 0.6667, 0.6667, 0.2382], ["N", 0.8333, 1.0, 0.2382], ["N", 0.6667, 0.1667, 0.2382], ["N", 0.8333, 0.5, 0.2382], ["N", 0.0, 0.8333, 0.2382], ["N", 1.0, 0.3333, 0.2382], ["H", 0.3333, 1.0, 0.2602], ["H", 0.1667, 0.1667, 0.2602], ["H", 0.3333, 0.5, 0.2602], ["H", 0.5, 0.8333, 0.2602], ["H", 0.6667, 0.6667, 0.2602], ["H", 0.6667, 0.1667, 0.2602], ["H", 0.8333, 0.5, 0.2602], ["H", 0.0, 0.8333, 0.2602], ["H", 1.0, 0.3333, 0.2602], ["Al", 0.1646, 0.9946, 0.9468], ["Al", 0.2587, 0.1858, 0.8902], ["O", 0.3674, 0.196, 0.8606], ["O", 0.2852, 0.0976, 0.6437], ["O", 0.6183, 0.4457, 0.9116], ["O", 0.077, 0.5205, 0.7998], ["O", 0.8918, 0.5891, 0.8885], ["O", 0.7463, 0.2928, 0.8007], ["O", 0.0073, 0.9687, 0.9626], ["O", 0.4773, 0.1059, 0.7571], ["Al", 0.762, 0.4162, 0.8976], ["Nb", 0.4761, 0.3078, 0.9404], ["O", 0.4663, 0.3673, 0.7644], ["O", 0.8247, 0.3184, 0.9181], ["O", 0.5294, 0.5352, 0.8578], ["O", 0.2198, 0.7642, 0.6877], ["O", 0.9518, 0.1705, 0.923], ["O", 0.0229, 0.5209, 0.959], ["O", 0.522, 0.51, 0.648], ["Nb", 0.3031, 0.5033, 0.9339], ["O", 0.7717, 0.2967, 0.7006], ["Al", 0.4433, 0.5135, 0.7698], ["O", 0.1412, 0.0413, 0.9122], ["O", 0.4091, 0.1708, 0.9106], ["O", 0.9775, 0.9289, 0.7931], ["O", 0.1861, 0.3759, 0.6435], ["Nb", 0.0215, 0.6487, 0.6702], ["O", 0.4751, 0.7795, 0.6978], ["O", 0.25, 0.518, 0.8487], ["Nb", 0.4252, 0.6365, 0.8344], ["Al", 0.1612, 0.6869, 0.9464], ["O", 0.0345, 0.5109, 0.6972], ["O", 0.7072, 0.3926, 0.7498], ["O", 0.1629, 0.9379, 0.7494], ["O", 0.8806, 0.8604, 0.9093], ["O", 0.6119, 0.3074, 0.9623], ["Al", 0.3524, 0.4714, 0.6632], ["O", 0.3431, 0.3568, 0.9085], ["O", 0.3883, 0.6513, 0.6439], ["O", 0.1621, 0.742, 0.9115], ["Nb", 0.064, 0.7365, 0.8788], ["O", 0.526, 0.5835, 0.8041], ["O", 0.5268, 0.6541, 0.745], ["O", 0.7323, 0.9827, 0.7004], ["O", 0.5987, 0.4136, 0.6923], ["Nb", 0.4823, 0.1062, 0.8753], ["O", 0.3062, 0.6599, 0.9583], ["O", 0.9876, 0.2419, 0.7979], ["Al", 0.7493, 0.272, 0.8395], ["O", 0.9667, 0.64, 0.746], ["O", 0.2338, 0.6712, 0.7416], ["O", 0.6724, 0.8745, 0.646], ["Al", 0.6908, 0.5679, 0.6712], ["O", 0.0446, 0.8773, 0.8552], ["O", 0.8348, 0.9616, 0.8505], ["O", 0.8131, 0.8784, 0.7446], ["O", 0.8517, 0.2271, 0.964], ["Nb", 0.9119, 0.8659, 0.8288], ["Al", 0.2903, 0.669, 0.7063], ["Al", 0.9921, 0.3523, 0.9392], ["O", 0.3107, 0.1483, 0.9623], ["O", 0.6893, 0.7021, 0.6925], ["Al", 0.3706, 0.2397, 0.8242], ["O", 0.4663, 0.6158, 0.9128], ["O", 0.0215, 0.5027, 0.6455], ["O", 0.1334, 0.8144, 0.6448], ["Al", 0.5014, 0.8168, 0.6597], ["O", 0.4306, 0.919, 0.644], ["O", 0.8723, 0.6073, 0.6942], ["Nb", 0.6512, 0.7923, 0.72], ["O", 0.2652, 0.2991, 0.8137], ["O", 0.1122, 0.6571, 0.8514], ["O", 0.1024, 0.1667, 0.8733], ["O", 0.6495, 0.3013, 0.6432], ["O", 0.7897, 0.6756, 0.8267], ["O", 0.9942, 0.031, 0.6474], ["Al", 0.5088, 0.5031, 0.8943], ["Al", 0.8418, 0.8309, 0.9462], ["O", 0.1531, 0.3565, 0.9605], ["Nb", 0.5651, 0.2789, 0.7758], ["Al", 0.317, 0.9908, 0.7758], ["Al", 0.6199, 0.5312, 0.8269], ["O", 0.3047, 0.2993, 0.6822], ["O", 0.5807, 0.0927, 0.9077], ["Al", 0.1548, 0.2947, 0.7874], ["O", 0.5369, 0.7967, 0.8553], ["O", 0.1461, 0.4688, 0.9147], ["Al", 0.2373, 0.623, 0.7793], ["O", 0.8223, 0.6776, 0.9602], ["O", 0.6679, 0.3205, 0.8669], ["Nb", 0.6089, 0.2579, 0.6816], ["O", 0.9429, 0.3765, 0.7515], ["O", 0.7216, 0.8797, 0.9584], ["O", 0.0001, 0.2372, 0.6839], ["O", 0.1765, 0.8455, 0.9617], ["Nb", 0.7206, 0.1036, 0.9321], ["O", 0.6342, 0.0883, 0.8494], ["O", 0.7433, 0.0039, 0.8971], ["O", 0.2659, 0.4709, 0.7722], ["Nb", 0.8572, 0.0671, 0.6704], ["Al", 0.1381, 0.7617, 0.7505], ["Nb", 0.8764, 0.4603, 0.728], ["Al", 0.0897, 0.4147, 0.6727], ["Nb", 0.1704, 0.12, 0.6754], ["O", 0.3709, 0.1113, 0.8032], ["Al", 0.9258, 0.3502, 0.7894], ["O", 0.2608, 0.5124, 0.6901], ["O", 0.3804, 0.7065, 0.8035], ["O", 0.8052, 0.156, 0.6439], ["Nb", 0.0178, 0.9928, 0.7466], ["O", 0.5832, 0.026, 0.9609], ["O", 0.0138, 0.0315, 0.707], ["Al", 0.0859, 0.4956, 0.838], ["O", 0.9241, 0.3624, 0.8471], ["O", 0.2375, 0.8106, 0.7824], ["O", 0.8329, 0.6325, 0.6449], ["O", 0.2059, 0.9934, 0.6917], ["Al", 0.6768, 0.9613, 0.8615], ["O", 0.4641, 0.0791, 0.6866], ["O", 0.1194, 0.1686, 0.7588], ["O", 0.5575, 0.3585, 0.8165], ["Al", 0.3059, 0.9464, 0.6676], ["O", 0.4422, 0.4475, 0.9607], ["O", 0.3399, 0.9386, 0.8713], ["Nb", 0.9513, 0.0459, 0.8955]]}, "definitions": "The barrier for holes is the channel's valence edge less the insulator's, and that for electrons is the insulator's conduction edge less the channel's. By our own rule, the glass's valence edge passes over one filled level for every 20 anions, which in oxides usually puts it 0.2 to 0.7 eV under the highest, and with nitrogen can put it further. Its conduction edge passes over up to as many empty levels that are spread over fewer than ten atoms.", "run_times": ["r²SCAN and HSE06 on the channel's crystal (4 atoms): 11 s on 16 vCPUs (Intel Xeon).", "melt, quench and vibrations of the glass with PET-MAD, 6 runs (110 atoms): 2,192 to 2,591 s each on 4 vCPUs (AMD EPYC).", "r²SCAN relaxation of the glass in the DFT code, 6 runs (110 atoms): 240 to 604 s each on 16 vCPUs (AMD EPYC, Intel Xeon).", "levels of the glass in the DFT code, once with HSE06 and twice with dielectric-dependent PBE0, 6 runs (110 atoms): 267 to 481 s each on 16 vCPUs (AMD EPYC, Intel Xeon).", "melt and quench of the insulator on the channel with PET-MAD, 10 runs (293 atoms): 751 to 2,015 s each on 16 vCPUs (AMD EPYC, Intel Xeon).", "r²SCAN relaxation of the stack in the DFT code, 10 runs (383 atoms): 513 to 1,626 s each on 16 vCPUs (Intel Xeon)."]}